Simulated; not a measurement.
{"material": "A free film of α-PbO₂-type (Pbcn) GeO2 with (100) faces, 6 layers of cations thick, at its crystal's own lattice, with 1 × (HF taken up) on each face of the cell", "series": ["A free film of α-PbO₂-type (Pbcn) GeO2 with (100) faces, 6 layers of cations thick, at its crystal's own lattice, with both faces ended alike. What changes is the ending.", "A free film of a compound in the phase α-PbO₂-type (Pbcn) with (100) faces, 6 layers of cations thick, at its crystal's own lattice, with 1 × (HF taken up) on each face of the cell. What changes is the compound."], "method": "Plane-wave PAW DFT in VASP 6.6.1, with static nuclei and a 600 eV cutoff, on a neutral periodic film of Ge12O24F2H2 with 14 Å of vacuum and a dipole correction. It was cut from the crystal's r²SCAN+rVV10 structure (indexed on a cell of 4.305, 5.324 and 4.773 Å at 90.0°, 90.0° and 90.0°), with a face of 4.773 × 5.324 Å at 90.0°. Energies are on a 2×3 k-mesh that is shifted off Γ. Levels are on a 4×4 one with Γ, which can miss a band's edge, and so are HSE06's energies, as differences from r²SCAN+rVV10's. One-shot HSE06 is HSE06's energy and levels on r²SCAN+rVV10's orbitals, without self-consistency. There is no vibrational energy, substrate or electrode. The learned potential PET-MAD, with an electrostatic term of ours, relaxed 580 arrangements of a face on 2 cuts of the crystal, with the inside held, and then 43 whole films. It also relaxed 1 start made from the forms that like films take at another thickness or strain, in a smaller cell or in a like compound. This film comes from such a start. With steps from PET-MAD, r²SCAN+rVV10 relaxed 3 structures, and this is the lowest that keeps the phase. The others ended +1.38 and +1.50 eV from it. No larger cell was searched, and no other phase unless this film or a like one fell into it. Every atom was free, with no symmetry. The other functionals' values are single points on that structure and on its crystal's. By our own marks, a film keeps its phase if at most a twentieth of its middle layers' bonds break, as few are new, and as vectors they lie within 0.35 Å of the crystal's on average. A bond that moves by over 1.2 Å counts as broken.", "known_errors": ["We have no measured energy for this sort of ending.", "The crystals' ionisation energies in HSE06, one-shot or self-consistent, against 9 from photoemission on oxides and GaN: 7% off on average (our mark is 10%), and 3 are too large in size; the changes between them are 71% off (mark 50%), and 24 of 27 go the right way. This missed our marks.", "A search with twice the effort, from another seed, found a lower form, by over 0.02 J/m², in 3 of 34 films with an ending or moved ions that keep their phase. The largest gain was 0.09 J/m², or 8% of their mean surface energy.", "The records give the forms so found, but a film with no such start may have missed as much.", "With hydrogen on the faces, the levels depend on which of several nearly tied arrangements is lowest. In 33 of our first 94 watered films with several forms, those within 0.1 eV of each other differed by over 0.5 eV in the vacuum's step, and by up to 1.9 eV, or 30% of an ionisation energy.", "In PBEsol, Quantum ESPRESSO's energies for each area differ from VASP's by 1.1% on average, in 82 of our bare films.", "On average over the 15 of our bare GeO2 films that had both, one-shot HSE06 differs from self-consistent HSE06 by 0.5% in the energy for each area, +0.01 eV (+0.1%) in the ionisation energy and -0.02 eV (-0.6%) in the gap."], "doubts": ["It was cut through a plane of cations, which left at least one face grooved or stepped, with its outer plane only partly filled. Its layers here are equal groups of cations in order of their heights as cut, and one may span two planes."], "thickness_at_the_crystal's_density_nm": 1.29, "r²SCAN+rVV10_phase": "Of the 42 bonds that its middle has as cut, it has broken 0, and it has made 0 new. As vectors they lie 0.01 Å from the crystal's. The coordination there is 5.9. So it keeps its phase.", "energies": {"about": "The film's energy over that of its crystal and the gases, for the area of its two faces, so it's their mean. The cell takes up 2 HF, as free molecules at 0 K.", "surface_energy_J_per_m2": {"r²SCAN+rVV10": 0.165, "r²SCAN": -0.052, "PBEsol": -0.101, "LDA": -0.023, "one-shot HSE06": -0.172}, "the_compound's_usual_phase": "rutile (P4₂/mnm)", "the_film's_energy_over_that_phase's_crystal_and_the_gases_meV_per_cation": {"r²SCAN+rVV10": 143.4, "r²SCAN": 95.0, "PBEsol": 71.4, "LDA": 85.4, "one-shot HSE06": 69.6}, "its_own_crystal's_part_of_that_meV_per_cation": {"r²SCAN+rVV10": 99.7, "r²SCAN": 108.8, "PBEsol": 98.0, "LDA": 91.3, "one-shot HSE06": 115.0}, "coverage": "3.94 × (HF taken up) per nm²", "energy_of_the_change_from_the_bare_film_eV": {"for": "each (HF taken up)", "r²SCAN+rVV10": -3.072, "r²SCAN": -2.959, "PBEsol": -2.749, "LDA": -3.076, "one-shot HSE06": -2.877, "methods_agree_on_the_sign": "yes"}}, "r²SCAN+rVV10_stress": {"about": "The film's stress beyond its crystal's, as the mean of its two faces. It's positive where a face would shrink, and x is along the cell's first axis.", "surface_stress_N_per_m": {"xx": -2.67, "yy": -2.94, "xy": -0.37}}, "levels_eV": {"the_top's_vacuum_over_the_bottom's": {"r²SCAN+rVV10": 0.0, "r²SCAN": 0.0, "PBEsol": 0.0, "LDA": 0.0}, "about_the_edges": "Against the vacuum beside each face. The film's own edges are its last filled and first empty levels, wherever in the film they lie. The crystal's edges are those of the bulk, placed by the mean potential at the middle layers' cations, so they leave out surface states and confinement.", "the_film's_own_edges": {"r²SCAN+rVV10": {"top": {"ionisation_energy": 9.11, "electron_affinity": 5.77}, "bottom": {"ionisation_energy": 9.11, "electron_affinity": 5.77}, "gap": 3.33}, "one-shot HSE06": {"top": {"ionisation_energy": 9.98, "electron_affinity": 5.45}, "bottom": {"ionisation_energy": 9.97, "electron_affinity": 5.45}, "gap": 4.52}}, "the_crystal's_edges": {"r²SCAN+rVV10": {"top": {"ionisation_energy": 9.07, "electron_affinity": 6.29}, "bottom": {"ionisation_energy": 9.07, "electron_affinity": 6.29}, "gap": 2.78}, "one-shot HSE06": {"top": {"ionisation_energy": 9.91, "electron_affinity": 5.97}, "bottom": {"ionisation_energy": 9.91, "electron_affinity": 5.97}, "gap": 3.94}}, "change_in_the_crystal's_ionisation_energy_from_the_bare_film_as_the_faces'_mean": {"r²SCAN+rVV10": -0.2, "one-shot HSE06": -0.2, "methods_agree_on_the_sign": "yes"}}, "r²SCAN+rVV10_structure": {"about": "Coordinations are Hoppe's effective ones, with their weighted bond lengths. An anion's charge is Bader's, with its hydrogens'. A face's anions are those down to 1.2 Å under its outer layer of cations.", "space_group_within_0.05_A": "P-1", "its_cut_leaves_two_like_faces": true, "the_crystal": {"coordination": 6.0, "bond_A": 1.89, "bader_charge_e": 2.59, "anions": ["8 O on 3 cations at 1.89 Å, -1.29 e"]}, "layers_of_cations_from_the_top": {"coordination": [4.9, 5.9, 5.9, 5.9, 5.9, 4.9], "bond_A": [1.822, 1.884, 1.89, 1.89, 1.884, 1.822], "bader_charge_e": [2.57, 2.58, 2.58, 2.58, 2.58, 2.57]}, "each_face's_anions_and_any_foreign_ones_inside": {"top": ["1 F on 1 cation at 1.70 Å, -0.68 e", "2 O on 2 cations at 1.77 Å, -1.26 e", "1 O on 3 cations at 1.87 Å, -1.28 e", "1 OH on 2 cations at 1.91 Å, -0.61 e"], "bottom": ["1 F on 1 cation at 1.70 Å, -0.68 e", "2 O on 2 cations at 1.77 Å, -1.26 e", "1 O on 3 cations at 1.87 Å, -1.28 e", "1 OH on 2 cations at 1.91 Å, -0.61 e"]}, "cell_A": [[4.773, 0.0, 0.0], [0.0, 5.324, 0.0], [0.0, 0.0, 29.5]], "fractional_positions": {"F": "0.2372 0.8294 0.7629; 0.7629 0.1704 0.2371", "Ge": "0.2606 0.8659 0.7058; 0.7464 0.6607 0.6465; 0.2469 0.3408 0.6461; 0.7501 0.1579 0.5732; 0.2495 0.8424 0.5728; 0.7498 0.6575 0.5000; 0.2504 0.3423 0.5000; 0.7507 0.1574 0.4272; 0.2501 0.8418 0.4268; 0.7533 0.6590 0.3539; 0.2538 0.3391 0.3535; 0.7396 0.1339 0.2942", "O": "0.6076 0.8790 0.6878; 0.0938 0.1358 0.6877; 0.5715 0.3946 0.6810; 0.0738 0.6118 0.6806; 0.9161 0.3874 0.6126; 0.4157 0.6147 0.6123; 0.9224 0.8887 0.6073; 0.4224 0.1119 0.6072; 0.0796 0.1135 0.5392; 0.5800 0.8869 0.5391; 0.5792 0.3872 0.5340; 0.0790 0.6127 0.5339; 0.9213 0.3870 0.4661; 0.4211 0.6126 0.4660; 0.4202 0.1129 0.4609; 0.9206 0.8863 0.4608; 0.5779 0.8879 0.3928; 0.0779 0.1111 0.3927; 0.5845 0.3851 0.3877; 0.0841 0.6124 0.3874; 0.9264 0.3880 0.3194; 0.4286 0.6052 0.3190; 0.9064 0.8639 0.3123; 0.3925 0.1207 0.3122", "H": "0.6870 0.2438 0.6860; 0.3132 0.7560 0.3140"}}, "notes_on_the_results": {"doubts": ["It lies on another cut of the crystal than the one that breaks the fewest bonds, on which it ended higher or left its phase. Like films may lie on either cut, and a difference between them can be mainly due to that.", "The bare film that its change counts from lies on another cut of the crystal, so that change includes rearranging the film from one cut to the other."]}, "run_times": ["a crystal's r²SCAN+rVV10 relaxation in VASP, with steps from PET-MAD, 2 runs (6 to 12 atoms): 347 to 884 s each on 16 vCPUs (AMD EPYC).", "a search of the faces with the learned potential PET-MAD, 6 runs (36 to 40 atoms): 60 to 119 s each on 16 vCPUs (AMD EPYC, Intel Xeon).", "a film's r²SCAN+rVV10 relaxation in VASP, with steps from PET-MAD, 4 runs (36 to 40 atoms): 585 to 802 s each on 16 vCPUs (AMD EPYC, Intel Xeon).", "relaxations with the learned potential PET-MAD, 3 runs (40 atoms): 16 to 34 s each on 8 vCPUs (AMD EPYC, Intel Xeon).", "a film's single points in VASP, in r²SCAN+rVV10, r²SCAN, PBEsol and the LDA, with Bader's charges by critic2, 2 runs (36 to 40 atoms): 660 to 1,400 s each on 16 vCPUs (AMD EPYC).", "a film's one-shot HSE06 single point in VASP, after one in r²SCAN+rVV10, 2 runs (36 to 40 atoms): 1,679 to 1,907 s each on 16 vCPUs (AMD EPYC).", "a crystal's single points in VASP, in r²SCAN+rVV10, r²SCAN, PBEsol and the LDA, with Bader's charges by critic2 (12 atoms): 358 s on 8 vCPUs (Intel Xeon).", "a crystal's one-shot HSE06 single point in VASP, after one in r²SCAN+rVV10, 3 runs (6 to 12 atoms): 287 to 1,395 s each on 16 vCPUs (AMD EPYC, Intel Xeon).", "a crystal's single points in VASP, in r²SCAN+rVV10, r²SCAN, PBEsol and the LDA, with Bader's charges by critic2, 2 runs (6 to 12 atoms): 267 to 441 s each on 16 vCPUs (AMD EPYC).", "a molecule's r²SCAN+rVV10 relaxation in VASP, and its single points in the other functionals (2 atoms): 496 s on 16 vCPUs (AMD EPYC)."]}